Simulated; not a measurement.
{"series": "The Σ73 (11 -3 4)[11-2] symmetric tilt boundary in bcc crystals", "what_changes": "the crystal", "about": "These values are gathered from the members' own records, and the series may have further members that aren't given here. A pair of members is compared in the methods that have both. The methods disagree on it if two put it in opposite orders, each by more than any stated margin, and it's otherwise too close to tell if one is within that margin. Signs are counted likewise. A percentage is null where the mean size is within the margin. Agreement between methods doesn't show that they're right.", "quantities": [{"quantity": "the boundary's energy, in J/m²", "methods_and_checks": ["DFT at 0 K in the DFT code, on the lowest form that a search with potentials found, but for any that was set aside. r²SCAN relaxed it, and PBEsol and RPBE are single points, scaled to their own bulk volumes. The parted faces keep the boundary's repeat, with no larger reconstruction, and may keep part of the boundary. This sort missed its lab check, of clean boundaries in metals. The median of three of our higher-energy boundaries stood for a polycrystal. The energies were measured hot, and ours are at 0 K. Works of separation are unchecked."], "members": [{"member": "Mo", "r²SCAN": 2.168, "PBEsol": 2.112, "RPBE": 1.93}, {"member": "Ta", "note": "A lower candidate was set aside, since its grains had distorted to their middles or its relaxation hadn't ended. The grains are distorted even in their middles (an atom's neighbours lie up to 0.30 Å from their places), so the two boundaries interact. ", "r²SCAN": 1.358, "PBEsol": 1.407, "RPBE": 1.256}, {"member": "W", "r²SCAN": 2.759, "PBEsol": 2.638, "RPBE": 2.447}], "agreement": {"margin": 0.02, "all methods": {"on_each_member's_sign": {"agree": 3, "disagree": 0}, "on_each_pair's_order": {"agree": 3, "disagree": 0}}, "PBEsol against r²SCAN": {"on_each_member's_sign": {"agree": 3, "disagree": 0}, "on_each_pair's_order": {"agree": 3, "disagree": 0}, "mean_difference": -0.0427, "mean_absolute_difference_as_percent_of_the_mean_size": 3.6, "mean_absolute_difference_in_changes_between_members_as_percent_of_their_mean_size": 12.1}, "RPBE against r²SCAN": {"on_each_member's_sign": {"agree": 3, "disagree": 0}, "on_each_pair's_order": {"agree": 3, "disagree": 0}, "mean_difference": -0.217, "mean_absolute_difference_as_percent_of_the_mean_size": 10.4, "mean_absolute_difference_in_changes_between_members_as_percent_of_their_mean_size": 15.0}}}, {"quantity": "the work of separation, in J/m²", "methods_and_checks": ["DFT at 0 K in the DFT code, on the lowest form that a search with potentials found, but for any that was set aside. r²SCAN relaxed it, and PBEsol and RPBE are single points, scaled to their own bulk volumes. The parted faces keep the boundary's repeat, with no larger reconstruction, and may keep part of the boundary. This sort missed its lab check, of clean boundaries in metals. The median of three of our higher-energy boundaries stood for a polycrystal. The energies were measured hot, and ours are at 0 K. Works of separation are unchecked."], "members": [{"member": "Mo", "r²SCAN": 4.52, "PBEsol": 4.82, "RPBE": 3.89}, {"member": "Ta", "note": "A lower candidate was set aside, since its grains had distorted to their middles or its relaxation hadn't ended. The grains are distorted even in their middles (an atom's neighbours lie up to 0.30 Å from their places), so the two boundaries interact. ", "r²SCAN": 4.47, "PBEsol": 4.57, "RPBE": 3.83}, {"member": "W", "r²SCAN": 5.28, "PBEsol": 5.48, "RPBE": 4.59}], "agreement": {"margin": 0.04, "all methods": {"on_each_member's_sign": {"agree": 3, "disagree": 0}, "on_each_pair's_order": {"agree": 3, "disagree": 0}}, "PBEsol against r²SCAN": {"on_each_member's_sign": {"agree": 3, "disagree": 0}, "on_each_pair's_order": {"agree": 3, "disagree": 0}, "mean_difference": 0.2, "mean_absolute_difference_as_percent_of_the_mean_size": 4.2, "mean_absolute_difference_in_changes_between_members_as_percent_of_their_mean_size": 24.7}, "RPBE against r²SCAN": {"on_each_member's_sign": {"agree": 3, "disagree": 0}, "on_each_pair's_order": {"agree": 3, "disagree": 0}, "mean_difference": -0.653, "mean_absolute_difference_as_percent_of_the_mean_size": 13.7, "mean_absolute_difference_in_changes_between_members_as_percent_of_their_mean_size": 7.4}}}, {"quantity": "the excess volume, in Å³/Å²", "methods_and_checks": ["DFT at 0 K in the DFT code, on the lowest form that a search with potentials found, but for any that was set aside. r²SCAN relaxed it, and PBEsol and RPBE are single points, scaled to their own bulk volumes. The parted faces keep the boundary's repeat, with no larger reconstruction, and may keep part of the boundary. This sort missed its lab check, of clean boundaries in metals. The median of three of our higher-energy boundaries stood for a polycrystal. The energies were measured hot, and ours are at 0 K. Works of separation are unchecked."], "members": [{"member": "Mo", "r²SCAN": 0.26}, {"member": "Ta", "note": "A lower candidate was set aside, since its grains had distorted to their middles or its relaxation hadn't ended. The grains are distorted even in their middles (an atom's neighbours lie up to 0.30 Å from their places), so the two boundaries interact. ", "r²SCAN": 0.18}, {"member": "W", "r²SCAN": 0.31}]}]}